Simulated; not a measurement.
{"material": "amorphous Al₀.₈Zn₀.₂O₁.₄ on monolayer WS₂", "family": "amorphous insulators on monolayer channels", "design": {"channel": "WS2", "host": "Al", "guest": "Zn", "share": 0.2, "nitrogen": 0}, "what": "one periodic stack of amorphous Al₀.₈Zn₀.₂O₁.₄ and monolayer WS₂, with two interfaces", "formula": "Al48W12Zn12H8O88S24", "method": "A stack is periodic, with one perfect trigonal prismatic sheet of 12 formula units between the two faces of a film of the insulator. The film was melted and quenched alone by the learned potential PET-MAD, with every mass set to 25 u, and four hydrogens on each face, which extra anions balance (two H₂O in an oxide). Restraints kept it within 21 Å, the anions apart, and each hydrogen on an anion near its face. That potential, with D3's dispersion, laid the sheet on the film and set the stack's height. Then r²SCAN+rVV10 relaxed its atoms for up to about eight steps at Γ, and r²SCAN at one other k-point lined up the sheet and the film's middle by the potentials at their atoms. The insulator's edges are medians over 6 cells of the glass alone, which PET-MAD quenched and r²SCAN relaxed. They are from PBE0 with 1/ε∞ of exact exchange, in one snapshot of PET-MAD's zero-point and 300 K vibrations. The sheet is cut from the 2H crystal, as r²SCAN+rVV10 relaxes that. Its edges are the free sheet's in HSE06, each moved as spin–orbit coupling moves r²SCAN's. The code is our DFT code, but for the crystal, the spin–orbit shifts and the glass's ε∞, which are VASP's.", "check_against_measurements": {"summary": "This method failed its check, against 20 barriers for holes by photoemission on MoS₂ and WS₂ of one or more layers. A change of insulator was 1.31 eV off (root mean square), where 0.5 was allowed and predicting no change gives 1.28. The values were 1.0 eV off, and the worst, one each of TiO₂ and ZnO, 2.5 eV. Three changes of channel on silica were 0.95 eV off, against 0.57. Six conduction edges by internal photoemission were from 0.4 eV too low to 1.4 eV too high. These figures are from before hydrogen was tethered to the anions in the melt. The channel's gap, which the barrier for electrons subtracts, is unchecked, as are the density, the permittivity and the bonds.", "properties": {}}, "caveats": ["The barriers rest on the dipoles of the film's faces, which the potential and the assumed amount of hydrogen set, and the standard errors leave that out. The potential feels no long-range field, and nothing keeps a film unpolarised. So a stack's barriers are for the film's middle, between faces whose own can differ by 2 eV. An insulator that is grown on a sheet may meet it quite differently, and its screening of the sheet's gap isn't included.", "A stack has a gap if r²SCAN gives it over 0.3 eV at its one k-point. The others are averaged in, and the mean is unsound if they are the majority.", "By our own rule, a cell is partly crystallised if its cations' strongest Bragg peak is over half a perfect crystal's. Glassy ones have 0.15 to 0.4 of it, and some lie between.", "The hybrid's gaps of these glasses can miss those of real films by about 2 eV either way. Silica's is 9.9 eV against a measured 8.9 (Afanas'ev and Stesmans, 2000).", "The quick quench leaves defects in some films, such as molecules of water, or silicon with under four anions."], "against_photoemission": "This very pair wasn't compared. In the check's Al₂O₃ on monolayer WS₂, the barrier for holes is 0.32 eV above one group's measured value. This design may miss by another amount.", "this_stack": {"electron_barrier_ev": 1.099, "hole_barrier_ev": 3.263, "r2scan_gap_at_one_k_point_ev": 2.371}, "mean_of_all_stacks": {"electron_barrier_ev": 1.305, "hole_barrier_ev": 3.057, "percent_with_a_gap": 100.0}, "partly_crystallised": false, "strongest_bragg_peak_of_the_cations": 0.169, "closest_pair_across_without_hydrogen": {"atoms": "S–O", "angstrom": 2.77}, "hydrogens_on_no_anion": 0, "quench_ps": 15.0, "structure_from_learned_potential": {"lattice_angstrom": [[10.97, 0.0, 0.0], [-5.485, 9.5, 0.0], [0.0, 0.0, 24.441]], "sites_fractional": [["W", 0.1744, 0.7213, 0.0541], ["S", 0.842, 0.3876, 0.9914], ["S", 0.8417, 0.3887, 0.1198], ["W", 0.3405, 0.0544, 0.054], ["S", 0.0064, 0.7214, 0.991], ["S", 0.0095, 0.7225, 0.1182], ["W", 0.1736, 0.221, 0.0549], ["S", 0.8398, 0.8873, 0.9903], ["S", 0.8404, 0.8902, 0.1178], ["W", 0.3413, 0.555, 0.0552], ["S", 0.0081, 0.2223, 0.9906], ["S", 0.0067, 0.2204, 0.1189], ["W", 0.5068, 0.8884, 0.0542], ["S", 0.1747, 0.5537, 0.9911], ["S", 0.1744, 0.5556, 0.1188], ["W", 0.5061, 0.3869, 0.055], ["S", 0.1731, 0.0541, 0.9907], ["S", 0.1738, 0.0542, 0.1185], ["W", 0.6736, 0.7233, 0.0551], ["S", 0.3407, 0.3879, 0.991], ["S", 0.3405, 0.388, 0.1189], ["W", 0.84, 0.0553, 0.0541], ["S", 0.5068, 0.7208, 0.9908], ["S", 0.5074, 0.7232, 0.1186], ["W", 0.6747, 0.2211, 0.0551], ["S", 0.34, 0.8881, 0.9899], ["S", 0.34, 0.8882, 0.1182], ["W", 0.8427, 0.5545, 0.0557], ["S", 0.5084, 0.2219, 0.9909], ["S", 0.5069, 0.2214, 0.118], ["W", 0.0065, 0.8879, 0.0548], ["S", 0.6745, 0.5553, 0.9929], ["S", 0.6739, 0.5549, 0.1179], ["W", 0.0075, 0.3874, 0.0553], ["S", 0.6732, 0.0549, 0.9901], ["S", 0.6736, 0.0537, 0.1186], ["Zn", 0.1118, 0.6111, 0.3973], ["O", 0.7351, 0.4929, 0.6879], ["Al", 0.4811, 0.1713, 0.3815], ["O", 0.7235, 0.5017, 0.4766], ["Al", 0.7161, 0.7972, 0.6279], ["Al", 0.1769, 0.9887, 0.5445], ["Al", 0.9149, 0.2899, 0.6878], ["O", 0.3271, 0.4217, 0.3048], ["O", 0.9924, 0.1237, 0.7802], ["Al", 0.0905, 0.6366, 0.7274], ["O", 0.4816, 0.7527, 0.3606], ["Al", 0.1557, 0.0683, 0.3405], ["O", 0.0901, 0.8427, 0.5868], ["O", 0.6713, 0.4363, 0.2516], ["Zn", 0.8864, 0.4164, 0.853], ["Zn", 0.3885, 0.3077, 0.5753], ["Al", 0.4036, 0.259, 0.7588], ["O", 0.892, 0.8144, 0.4882], ["Zn", 0.641, 0.7524, 0.3373], ["O", 0.1763, 0.6113, 0.5823], ["O", 0.1869, 0.9247, 0.4779], ["O", 0.5365, 0.5995, 0.2228], ["Zn", 0.8092, 0.6413, 0.533], ["O", 0.433, 0.7747, 0.8596], ["O", 0.8142, 0.3042, 0.5173], ["O", 0.6035, 0.6536, 0.4609], ["Al", 0.6952, 0.6029, 0.2297], ["O", 0.6207, 0.8653, 0.499], ["O", 0.8257, 0.1074, 0.3425], ["O", 0.7735, 0.159, 0.7315], ["O", 0.972, 0.6456, 0.775], ["O", 0.3669, 0.8508, 0.5237], ["Al", 0.2958, 0.5597, 0.6104], ["O", 0.4701, 0.1216, 0.2397], ["O", 0.9958, 0.4636, 0.7031], ["O", 0.5786, 0.3099, 0.6064], ["O", 0.6723, 0.6687, 0.5769], ["Al", 0.0578, 0.7505, 0.3222], ["Al", 0.8287, 0.1043, 0.7983], ["O", 0.0362, 0.2329, 0.6672], ["Zn", 0.7507, 0.5335, 0.33], ["O", 0.0102, 0.7223, 0.3927], ["Al", 0.3366, 0.9129, 0.46], ["Zn", 0.4778, 0.73, 0.4378], ["O", 0.2715, 0.3847, 0.6061], ["Al", 0.9959, 0.1447, 0.51], ["O", 0.1619, 0.2087, 0.8689], ["O", 0.342, 0.1819, 0.3484], ["Al", 0.7992, 0.5314, 0.7549], ["Al", 0.0123, 0.0946, 0.6171], ["O", 0.232, 0.1247, 0.7752], ["O", 0.9411, 0.2788, 0.8337], ["O", 0.9027, 0.1361, 0.5702], ["O", 0.3947, 0.3437, 0.6972], ["O", 0.8504, 0.3654, 0.4203], ["O", 0.9772, 0.8809, 0.7313], ["O", 0.0329, 0.3363, 0.2731], ["Zn", 0.5665, 0.5078, 0.6801], ["O", 0.3445, 0.1116, 0.5652], ["O", 0.7411, 0.466, 0.8826], ["Al", 0.1551, 0.3621, 0.3239], ["Al", 0.6188, 0.5001, 0.8465], ["O", 0.0804, 0.3179, 0.4831], ["Zn", 0.9356, 0.437, 0.26], ["O", 0.7595, 0.7114, 0.2963], ["O", 0.0605, 0.9958, 0.4008], ["O", 0.4828, 0.3578, 0.8148], ["O", 0.5567, 0.5867, 0.8864], ["O", 0.0649, 0.91, 0.2966], ["Al", 0.7737, 0.1842, 0.5714], ["Al", 0.8804, 0.1569, 0.2725], ["O", 0.2984, 0.7532, 0.4288], ["Al", 0.5247, 0.6162, 0.5305], ["O", 0.5918, 0.0729, 0.5621], ["O", 0.0968, 0.0938, 0.5494], ["O", 0.2144, 0.7504, 0.3252], ["O", 0.481, 0.9327, 0.2903], ["O", 0.7813, 0.8642, 0.3904], ["O", 0.0749, 0.9007, 0.8462], ["Zn", 0.2219, 0.6606, 0.8492], ["O", 0.4785, 0.634, 0.7818], ["Al", 0.5347, 0.8833, 0.5576], ["Al", 0.7147, 0.3436, 0.4684], ["O", 0.2055, 0.3667, 0.7541], ["O", 0.5854, 0.466, 0.3731], ["Al", 0.4316, 0.6092, 0.8552], ["Al", 0.5519, 0.9011, 0.8132], ["O", 0.3299, 0.5728, 0.4875], ["Al", 0.5513, 0.4628, 0.4505], ["O", 0.3057, 0.5507, 0.6809], ["Al", 0.4068, 0.3732, 0.3525], ["Al", 0.6614, 0.732, 0.7636], ["Al", 0.0548, 0.6674, 0.6023], ["O", 0.886, 0.0113, 0.2495], ["O", 0.0835, 0.1797, 0.342], ["O", 0.7554, 0.3746, 0.7877], ["O", 0.4701, 0.4378, 0.5185], ["O", 0.6176, 0.2358, 0.334], ["O", 0.7119, 0.8992, 0.7937], ["O", 0.6595, 0.0863, 0.8262], ["Al", 0.4862, 0.1234, 0.6013], ["Al", 0.2429, 0.6634, 0.5109], ["O", 0.8989, 0.9062, 0.6297], ["Al", 0.2363, 0.4269, 0.4436], ["Al", 0.9003, 0.8626, 0.2566], ["O", 0.7779, 0.2383, 0.2489], ["Al", 0.2345, 0.3534, 0.6801], ["O", 0.3598, 0.3849, 0.4209], ["O", 0.0443, 0.5932, 0.8819], ["O", 0.1359, 0.0723, 0.6647], ["O", 0.3577, 0.1014, 0.8789], ["Al", 0.6543, 0.1982, 0.7746], ["O", 0.6519, 0.7103, 0.6914], ["Al", 0.0577, 0.8298, 0.7828], ["O", 0.8788, 0.5521, 0.5851], ["Al", 0.036, 0.8738, 0.6595], ["O", 0.4229, 0.9944, 0.3969], ["O", 0.8022, 0.2804, 0.6325], ["Al", 0.0222, 0.8475, 0.4394], ["O", 0.8839, 0.0536, 0.4574], ["O", 0.0583, 0.7188, 0.6702], ["O", 0.2497, 0.4852, 0.8488], ["Zn", 0.7719, 0.23, 0.3659], ["Al", 0.1155, 0.3071, 0.8196], ["O", 0.4879, 0.1554, 0.7485], ["O", 0.4457, 0.688, 0.5765], ["Al", 0.0771, 0.0681, 0.7355], ["O", 0.2139, 0.8715, 0.7474], ["Al", 0.6321, 0.2622, 0.2616], ["Al", 0.7542, 0.4163, 0.6276], ["O", 0.2209, 0.6431, 0.7697], ["O", 0.1503, 0.4516, 0.3854], ["Al", 0.2052, 0.0747, 0.848], ["O", 0.4887, 0.907, 0.7474], ["O", 0.65, 0.9138, 0.6188], ["O", 0.4407, 0.0064, 0.6564], ["Al", 0.9199, 0.0448, 0.3854], ["O", 0.0727, 0.5716, 0.4816], ["Al", 0.7566, 0.8488, 0.4624], ["O", 0.5412, 0.2512, 0.4451], ["O", 0.7161, 0.615, 0.7886], ["O", 0.9335, 0.5807, 0.299], ["Al", 0.3812, 0.8362, 0.3541], ["Zn", 0.6058, 0.9765, 0.6832], ["Al", 0.3076, 0.5548, 0.7533], ["Al", 0.3816, 0.9758, 0.7253], ["O", 0.8557, 0.7401, 0.2043], ["Al", 0.968, 0.3917, 0.4755], ["H", 0.4552, 0.5307, 0.243], ["H", 0.4433, 0.1095, 0.2017], ["H", 0.4918, 0.8712, 0.2651], ["H", 0.4644, 0.003, 0.2667], ["H", 0.0185, 0.6656, 0.8829], ["H", 0.7592, 0.5048, 0.919], ["H", 0.4364, 0.1939, 0.8722], ["H", 0.2213, 0.2694, 0.8978]]}, "structure_after_r2scan": {"lattice_angstrom": [[10.97, 0.0, 0.0], [-5.485, 9.5, 0.0], [0.0, 0.0, 24.441]], "sites_fractional": [["W", 0.1932, 0.7397, 0.0555], ["S", 0.861, 0.4061, 0.9926], ["S", 0.8607, 0.4061, 0.1211], ["W", 0.3594, 0.0723, 0.0554], ["S", 0.0253, 0.7395, 0.9922], ["S", 0.0281, 0.74, 0.1205], ["W", 0.1924, 0.2392, 0.0561], ["S", 0.8593, 0.9059, 0.9915], ["S", 0.8594, 0.9078, 0.1199], ["W", 0.3602, 0.573, 0.0561], ["S", 0.0263, 0.2401, 0.9917], ["S", 0.0258, 0.2385, 0.1205], ["W", 0.5259, 0.9064, 0.0553], ["S", 0.1938, 0.5726, 0.9918], ["S", 0.1939, 0.5737, 0.1205], ["W", 0.5245, 0.4048, 0.0554], ["S", 0.1918, 0.0718, 0.9919], ["S", 0.1932, 0.0726, 0.1204], ["W", 0.6928, 0.741, 0.0565], ["S", 0.3583, 0.4054, 0.9913], ["S", 0.3591, 0.4056, 0.1203], ["W", 0.8594, 0.0729, 0.0556], ["S", 0.5267, 0.7399, 0.9917], ["S", 0.5258, 0.7413, 0.1202], ["W", 0.6935, 0.2395, 0.0561], ["S", 0.359, 0.9061, 0.9908], ["S", 0.3595, 0.9058, 0.1197], ["W", 0.8608, 0.5731, 0.0571], ["S", 0.5268, 0.239, 0.9913], ["S", 0.5262, 0.2398, 0.1193], ["W", 0.0254, 0.9056, 0.0564], ["S", 0.6939, 0.5744, 0.9935], ["S", 0.6899, 0.5704, 0.1194], ["W", 0.0273, 0.4063, 0.0565], ["S", 0.693, 0.0735, 0.9912], ["S", 0.6924, 0.0719, 0.12], ["Zn", 0.1172, 0.6099, 0.3977], ["O", 0.7341, 0.494, 0.6878], ["Al", 0.4711, 0.1469, 0.3766], ["O", 0.6789, 0.449, 0.4813], ["Al", 0.7158, 0.7975, 0.6267], ["Al", 0.1814, 0.9905, 0.5429], ["Al", 0.9149, 0.2888, 0.6898], ["O", 0.3251, 0.4147, 0.3075], ["O", 0.9903, 0.1239, 0.781], ["Al", 0.0891, 0.6379, 0.7263], ["O", 0.4727, 0.7445, 0.3581], ["Al", 0.148, 0.0575, 0.3412], ["O", 0.0921, 0.8449, 0.5854], ["O", 0.6576, 0.4279, 0.2525], ["Zn", 0.885, 0.4178, 0.8525], ["Zn", 0.3842, 0.3106, 0.5766], ["Al", 0.4018, 0.2593, 0.7574], ["O", 0.8834, 0.7911, 0.4846], ["Zn", 0.6368, 0.7538, 0.3342], ["O", 0.1758, 0.6182, 0.5796], ["O", 0.1937, 0.9305, 0.4758], ["O", 0.5355, 0.6058, 0.2286], ["Zn", 0.789, 0.6157, 0.5293], ["O", 0.4297, 0.7741, 0.8596], ["O", 0.8092, 0.2952, 0.5204], ["O", 0.5996, 0.649, 0.4586], ["Al", 0.6907, 0.5987, 0.2322], ["O", 0.6166, 0.8518, 0.5015], ["O", 0.8242, 0.1067, 0.3436], ["O", 0.7718, 0.1581, 0.7322], ["O", 0.9699, 0.6468, 0.7737], ["O", 0.3736, 0.8628, 0.5229], ["Al", 0.2898, 0.5617, 0.6091], ["O", 0.4659, 0.1128, 0.2392], ["O", 0.9977, 0.4635, 0.7033], ["O", 0.5779, 0.3108, 0.6076], ["O", 0.6713, 0.6709, 0.5745], ["Al", 0.0496, 0.7357, 0.3213], ["Al", 0.8263, 0.1037, 0.7992], ["O", 0.0331, 0.2262, 0.6696], ["Zn", 0.7354, 0.5183, 0.3323], ["O", 0.0149, 0.7182, 0.3923], ["Al", 0.3569, 0.9348, 0.4558], ["Zn", 0.4746, 0.7338, 0.4359], ["O", 0.2617, 0.3844, 0.606], ["Al", 0.9942, 0.1444, 0.5109], ["O", 0.1648, 0.2117, 0.868], ["O", 0.3338, 0.1719, 0.3505], ["Al", 0.7965, 0.5316, 0.755], ["Al", 0.0143, 0.093, 0.6172], ["O", 0.2299, 0.1261, 0.7738], ["O", 0.939, 0.2793, 0.834], ["O", 0.904, 0.1345, 0.5719], ["O", 0.3919, 0.345, 0.6959], ["O", 0.8323, 0.3526, 0.424], ["O", 0.9755, 0.8832, 0.7306], ["O", 0.0306, 0.3306, 0.2746], ["Zn", 0.5651, 0.5082, 0.6796], ["O", 0.3464, 0.1175, 0.5646], ["O", 0.7362, 0.4636, 0.8823], ["Al", 0.1523, 0.3565, 0.3257], ["Al", 0.6149, 0.4993, 0.8462], ["O", 0.0721, 0.3176, 0.4845], ["Zn", 0.9329, 0.43, 0.2628], ["O", 0.757, 0.7027, 0.2997], ["O", 0.048, 0.9818, 0.3999], ["O", 0.4809, 0.3586, 0.8132], ["O", 0.5528, 0.5859, 0.8861], ["O", 0.0634, 0.9, 0.2965], ["Al", 0.7738, 0.1794, 0.5751], ["Al", 0.8774, 0.152, 0.2734], ["O", 0.2975, 0.7564, 0.4341], ["Al", 0.5213, 0.6271, 0.5299], ["O", 0.593, 0.0749, 0.5633], ["O", 0.0964, 0.0918, 0.5484], ["O", 0.197, 0.715, 0.3208], ["O", 0.4599, 0.899, 0.2745], ["O", 0.7678, 0.8629, 0.3903], ["O", 0.0736, 0.9031, 0.8448], ["Zn", 0.2176, 0.6603, 0.8491], ["O", 0.4754, 0.634, 0.7811], ["Al", 0.5319, 0.885, 0.5584], ["Al", 0.6854, 0.2976, 0.472], ["O", 0.203, 0.3692, 0.7537], ["O", 0.5734, 0.438, 0.3788], ["Al", 0.4281, 0.609, 0.8548], ["Al", 0.5486, 0.9012, 0.8134], ["O", 0.3285, 0.5777, 0.488], ["Al", 0.5363, 0.4632, 0.4531], ["O", 0.3017, 0.5528, 0.6801], ["Al", 0.3969, 0.3592, 0.356], ["Al", 0.6589, 0.732, 0.763], ["Al", 0.0512, 0.6685, 0.6], ["O", 0.8827, 0.0039, 0.2532], ["O", 0.0809, 0.1739, 0.344], ["O", 0.7542, 0.3744, 0.7871], ["O", 0.4579, 0.4448, 0.5211], ["O", 0.6131, 0.2272, 0.3326], ["O", 0.7084, 0.8982, 0.7937], ["O", 0.6564, 0.0864, 0.8264], ["Al", 0.4852, 0.1249, 0.6013], ["Al", 0.2432, 0.6764, 0.5064], ["O", 0.8988, 0.9048, 0.6291], ["Al", 0.2311, 0.4262, 0.447], ["Al", 0.8975, 0.8553, 0.2587], ["O", 0.7749, 0.2337, 0.2494], ["Al", 0.2317, 0.3562, 0.6799], ["O", 0.3497, 0.3757, 0.4242], ["O", 0.0411, 0.5941, 0.8825], ["O", 0.1372, 0.0705, 0.664], ["O", 0.3573, 0.0966, 0.8757], ["Al", 0.6516, 0.1977, 0.7746], ["O", 0.6511, 0.7106, 0.6906], ["Al", 0.0556, 0.8309, 0.7817], ["O", 0.8745, 0.5488, 0.5838], ["Al", 0.0358, 0.8734, 0.6591], ["O", 0.3889, 0.9655, 0.3792], ["O", 0.8019, 0.2796, 0.6346], ["Al", 0.0258, 0.8407, 0.4397], ["O", 0.8832, 0.0442, 0.4594], ["O", 0.0513, 0.7152, 0.6686], ["O", 0.2461, 0.4858, 0.8486], ["Zn", 0.7711, 0.2299, 0.3661], ["Al", 0.1132, 0.3078, 0.8194], ["O", 0.4864, 0.1561, 0.7471], ["O", 0.4443, 0.6929, 0.579], ["Al", 0.0742, 0.0708, 0.7344], ["O", 0.2095, 0.8703, 0.7447], ["Al", 0.6272, 0.2561, 0.2603], ["Al", 0.7537, 0.4152, 0.6283], ["O", 0.2186, 0.6456, 0.7695], ["O", 0.1482, 0.4467, 0.387], ["Al", 0.2052, 0.0766, 0.8466], ["O", 0.4862, 0.908, 0.7474], ["O", 0.6529, 0.9179, 0.6189], ["O", 0.4389, 0.0049, 0.6555], ["Al", 0.9142, 0.0393, 0.3862], ["O", 0.0667, 0.5709, 0.4807], ["Al", 0.755, 0.8407, 0.4623], ["O", 0.5216, 0.1534, 0.4476], ["O", 0.7132, 0.6151, 0.7885], ["O", 0.9172, 0.5665, 0.3009], ["Al", 0.3703, 0.819, 0.3408], ["Zn", 0.6039, 0.9754, 0.6834], ["Al", 0.3044, 0.5569, 0.7528], ["Al", 0.3789, 0.9757, 0.7242], ["O", 0.8509, 0.7341, 0.2062], ["Al", 0.9578, 0.3913, 0.4773], ["H", 0.4524, 0.5322, 0.2467], ["H", 0.4199, 0.1097, 0.2054], ["H", 0.4623, 0.8366, 0.2468], ["H", 0.4558, 0.983, 0.2555], ["H", 0.0154, 0.6666, 0.8838], ["H", 0.7584, 0.5068, 0.9181], ["H", 0.4384, 0.1892, 0.8724], ["H", 0.2253, 0.2745, 0.8963]]}, "definitions": "The barrier for holes is the channel's valence edge less the insulator's, and that for electrons is the insulator's conduction edge less the channel's. By our own rule, the glass's valence edge passes over one filled level for every 20 anions, which in oxides usually puts it 0.2 to 0.7 eV under the highest, and with nitrogen can put it further. Its conduction edge passes over up to as many empty levels that are spread over fewer than ten atoms.", "run_times": ["r²SCAN and HSE06 on the channel in our DFT code, 2 runs (3 to 12 atoms): 22 to 28 s each on 16 vCPUs (AMD EPYC, Intel Xeon).", "melt, quench and vibrations of the glass with PET-MAD, 6 runs (132 atoms): 2,350 to 3,470 s each on 4 vCPUs (AMD EPYC).", "r²SCAN relaxation of the glass in our DFT code, 6 runs (132 atoms): 108 to 522 s each on 16 vCPUs (AMD EPYC, Intel Xeon).", "levels of the glass in our DFT code, once with HSE06 and twice with dielectric-dependent PBE0, 6 runs (132 atoms): 245 to 534 s each on 16 vCPUs (AMD EPYC, Intel Xeon).", "melt and quench of the film with PET-MAD, 16 runs (156 atoms): 2,107 to 2,993 s each on 4 vCPUs (AMD EPYC).", "relaxation of the sheet on the film with PET-MAD and D3, 16 runs (192 atoms): 374 to 849 s each on 4 vCPUs (AMD EPYC).", "r²SCAN+rVV10 relaxation of the stack in our DFT code, 16 runs (192 atoms): 47 to 209 s each on 16 vCPUs (AMD EPYC, Intel Xeon)."]}